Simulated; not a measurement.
{"formula": "Ba4CuAg3", "space_group": "Pmm2", "property": "plasma frequency and Fermi velocity", "method": {"name": "r²SCAN", "program": "The DFT code and BoltzTraP2 26.3.1", "known_error": "In our tests on 28 metals, its plasma frequencies missed the measured ones by 13% in the median and were mostly too high, most of all in the magnets Fe and FeSn, at 1.7 and 2.6 times the measured."}, "notes": ["BoltzTraP2 interpolated the bands from 2240 irreducible k-points. The sums over the Fermi surface are at 300 K, without spin–orbit coupling. The plasma frequency is Drude's, unscreened. All electrons are taken to have one mean free path λ, which isn't calculated. Correlations that make electrons heavier are left out."], "structure": {"cell": {"a": 4.672, "b": 4.855, "c": 12.524}, "sites": [["Ba", "1a", 0, 0, 0], ["Ba", "1b", 0, 0.5, 0.2812], ["Ba", "1c", 0.5, 0, 0.5096], ["Ba", "1d", 0.5, 0.5, 0.7787], ["Cu", "1a", 0, 0, 0.6986], ["Ag", "1b", 0, 0.5, 0.5861], ["Ag", "1c", 0.5, 0, 0.2072], ["Ag", "1d", 0.5, 0.5, 0.075]], "relaxed_in": "r²SCAN", "starting_structure": "a calculated one from the Alexandria database"}, "values": {"plasma_frequency_eV": 3.54, "rms_fermi_velocity_1e5_m_per_s": 4.75, "resistivity_times_mean_free_path_1e-16_ohm_m2": 19.8, "lowest_plasma_frequency_eV": 2.67, "highest_plasma_frequency_eV": 4.25, "resistivity_times_mean_free_path_along_best_axis_1e-16_ohm_m2": 14.2, "resistivity_times_mean_free_path_along_worst_axis_1e-16_ohm_m2": 33.9}, "ground_state": {"method": "r²SCAN", "program": "dft", "energy_above_hull_meV_per_atom": 29, "magnetic_order": "none"}, "notes_on_the_results": {"notes": ["The plasma frequency is 4.25 eV along b, 3.52 along a and 2.67 along c, with a root mean square of 3.54. On their own k-mesh, these sums have 0.75 states per eV and atom at the Fermi level.", "The resistivity times λ is 14.2 × 10⁻¹⁶ Ω m² along b, 19.3 along a and 33.9 along c, with a harmonic mean of 19.8."]}, "run_times": {"this_property": ["r²SCAN single point with band energies (8 atoms, 168 k-points, bands at 64 k-points): 41 s on 4 vCPUs (AMD EPYC).", "r²SCAN single point with band energies, 9 runs (8 atoms, 168 k-points): from 17 s (bands at 140 k-points) to 59 s (bands at 1,120 k-points) on 16 vCPUs (AMD EPYC), summing to 5.0 min.", "BoltzTraP2, band interpolation and Boltzmann transport, 5 runs (8 atoms, 6 bands): from 5 s (64 irreducible k-points) to 41 s (2,240 irreducible k-points) on 4 vCPUs (AMD EPYC), summing to 66 s.", "Together these used 87 vCPU-minutes."]}}